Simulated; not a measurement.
{"formula": "AgMnF6", "space_group": "I4/mmm", "property": "Bader charges", "method": {"name": "r²SCAN+U (U = 1.7 eV on Mn), with Bader's analysis of the density", "program": "our DFT code", "known_error": "In our tests on over 100 crystals, our DFT code's and VASP's mean charges of an element differed by 0.01 e in the median, and by about 0.3 e at most, in perchlorates, where our DFT code's match a calculation with all the electrons."}, "notes": ["A Bader charge is not an oxidation state: in a salt it's usually smaller, and in an alloy it also counts how the atoms share the space.", "Our own script averages the atoms' charges, and gives any maximum of the density on a bond between two like atoms of a non-metal or metalloid to those atoms.", "The remaining notes are on the crystal's structure and ground state.", "r²SCAN+U can choose the wrong magnetic order, or give one to a crystal that really has none."], "caution": "The crystal's structure or ground state is in some doubt; see the notes after the results.", "values": {"mean_charges_e": {"Ag": 1.48, "Mn": 2.28, "F": -0.63}, "mean_basin_volumes_Å3": {"Ag": 14.6, "Mn": 6.3, "F": 15.2}}, "structure": {"cell": {"a": 5.533, "c": 8.3}, "sites": [["Ag", "2a", 0, 0, 0], ["Mn", "2b", 0, 0, 0.5], ["F", "4e", 0, 0, 0.2845], ["F", "8h", 0.2661, 0.2661, 0]], "relaxed_in": "r²SCAN+U (U = 1.7 eV on Mn)", "starting_structure": "a calculated one from the Alexandria database"}, "ground_state": {"method": "r²SCAN+U", "program": "our DFT code", "energy_above_hull_meV_per_atom": 58, "magnetic_order": "antiferromagnetic"}, "notes_on_the_results": {"notes": ["The basins leave out 12% of the cell, where the density is under 0.001 electrons per bohr³.", "The remaining notes are on the crystal's structure and ground state.", "The crystal's relaxation began in space group Fm-3m with 8 atoms in the primitive cell, and didn't keep that symmetry.", "The crystal lies 58 meV per atom above another structure of this formula, one from our own calculations in space group P-1.", "Against the structure on which the magnetic orders were first compared, the lowest one's relaxation strains the crystal by up to 3.1% and shifts atoms by up to 0.09 Å.", "The crystal has moments on Ag, which has no U, and in our tests on such compounds so narrow a gap in r²SCAN+U was typically a seventh of HSE06's."]}, "run_times": {"this_property": ["Our DFT code, r²SCAN+U single point with Bader charges (16 atoms, 150 k-points, spin-polarised): 29 s on 16 vCPUs (AMD EPYC)."]}}